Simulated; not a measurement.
{"property": "binding of a point defect to a dislocation", "host": "SiC", "host_structure": "4H", "dislocation": "basal 30° Shockley partial", "burgers_vector": "1/3⟨1-100⟩, 1.78 Å long", "line": "⟨11-20⟩", "glide_plane": "(0001)", "core": "Si core", "form": "glide set, with its core atoms paired along the line", "defect": "F in place of C", "series": ["Substitutes for C, and its vacancy, at the basal 30° Shockley partial (Si core) in 4H-SiC, by defect", "F in place of C at the dislocations of 4H-SiC, by dislocation"], "definition": "The defect's energy in the perfect crystal less that at its best place found at the core, each over the same cell without it, so that a positive value means attraction. The defect is defined by the atoms added and removed, and may take any shape. The main value has the Fermi level at the middle of each method's own gap, and on each side the charge that HSE06 makes stable there, among those found. The cores' own bands keep their filling.", "cell": "A periodic cell of 896 atoms, 12.3 Å long along the line, has two straight dislocations of opposite sign, joined by a ribbon of single Shockley stacking fault. Each lies 17 Å from the nearest other, and the cell was strained to cancel its mean stress, except along the line. The two cores are chemically unlike. One dislocation takes the defect.", "method": "Plane-wave PAW DFT in our DFT code, at 0 K, with no vibrations or spin–orbit coupling. Every run has a cutoff of 330 eV (the middle of its fade, and below the program's default for many elements) and Gaussian smearing of 0.01 eV. r²SCAN relaxed the structures, at its own lattice. The values in HSE06 and a dielectric-dependent r²SCAN hybrid (15.1% exact exchange, which is 1/ε∞ in r²SCAN) are single points on those. Each supercell's energy follows our DFT code's search for lower electronic states, magnetic ones included. The reference is a perfect supercell of 896 atoms with the same length along the line. Forces are under 0.02 eV/Å, at the k-point (¼, ¼, ¼). Charged cells have Kumagai and Oba's correction, with r²SCAN's static permittivity (a mean of 10.0), and the two cells are aligned by the potential at the atoms farthest from the cores. A charge counts only where our own test finds its carriers bound to the defect, and not spread through the cell or along a core. A carrier that only a hybrid's own relaxation would trap is missed.", "search": "At the core the learned potential PET-MAD made 68 relaxations, from unlike sites and from random leaps. At each charge of the main search another learned potential relaxed 48 starts. DFT relaxed 24 structures: the lowest of those and some sites picked for their strain or bonding, and at other charges its own lowest and some with a bond opened. The perfect crystal was searched likewise, with 18 in DFT.", "known_errors": "This kind of calculation missed its small check against measurements. In Si, r²SCAN binds neutral O 44% and neutral B 90% more strongly than measured, and neutral Au 53% more weakly, though measurements average over sites. A weaker check of sites, mostly against images of nitride alloys, passed with 9 of 10: in eight cases in GaN, AlN and diamond (four from one experiment) r²SCAN puts the solute on the observed side of the core, as its size alone would, and in GaN it picks the dislocation that gathers more Al, but not the one that gathers more Mg. Binding energies in other hosts, and the charge levels, are unchecked. In 15 repeats, a cell with 1.8 times the atoms changed r²SCAN's binding by 0.025 eV (3%) on average, and by up to 0.08 eV (20%) for a charged dopant in GaAs. In 5, a longer line changed it by 0.016 eV (1%) on average. In 29 random cases, two searches from different seeds, one twice as wide and neither with exchanges of atoms, gave main values within 0.05 eV in 25. For a vacancy and an interstitial in SiC they differed by 0.6 and 0.7 eV (19 and 66%). In 6 cases the energy at some charge differed by over 0.1 eV, so the other charges and the levels are less sure. On 67 bindings in 14 semiconductors, r²SCAN in VASP differed by 0.024 eV (2%) on average, and at most by 0.18 eV (43%), for Cu in InP. That leaves out five in which VASP ended in another spin state, and those in which it gave no value. In 58 tests of r²SCAN, PBEsol and RPBE on small cells, these settings gave forces within 0.5% of those at 600 eV with the default cores.", "charge": {"at_the_core": 1, "in_the_perfect_crystal": 1}, "binding_energy_eV": {"r²SCAN": 1.82, "HSE06": 1.81, "dielectric-dependent r²SCAN hybrid": 1.88}, "agreement": "All find attraction. They span 0.07 eV, or 4% of their mean size.", "by_charge": {"+3": {"r²SCAN at the core": "not calculated", "r²SCAN in the perfect crystal": "2 Si at 1.86–2.31 Å, 0.0 μB"}, "+2": {"r²SCAN at the core": "2 Si at 1.77–1.79 Å, 1.0 μB, but not stable while the clean core is neutral, so the core itself may hold these carriers", "r²SCAN in the perfect crystal": "2 Si at 1.84–1.91 Å, 1.0 μB"}, "+1": {"r²SCAN at the core": "2 Si at 1.77–1.79 Å, 0.0 μB", "r²SCAN in the perfect crystal": "2 Si at 1.79 Å, 0.0 μB", "binding_eV": {"r²SCAN": 1.82, "HSE06": 1.81}}, "0": {"r²SCAN at the core": "1 Si at 1.62 Å, 1.0 μB", "r²SCAN in the perfect crystal": "1 Si at 1.64 Å, 1.0 μB", "binding_eV": {"r²SCAN": 2.07}}, "−1": {"r²SCAN at the core": "1 Si at 1.73 Å, 0.0 μB", "r²SCAN in the perfect crystal": "1 Si at 1.62 Å, 0.0 μB", "binding_eV": {"r²SCAN": 2.9, "HSE06": 2.95}}, "−3": {"r²SCAN at the core": "leaves electrons in a band", "r²SCAN in the perfect crystal": "not calculated"}}, "charge_levels": {"about": "Transitions between the charges that count, in eV above the perfect crystal's valence edge, so with no shallow, hydrogen-like ones. HSE06 has only the charges that r²SCAN makes stable in or near its gap, at the core or in the crystal. The core's are given only within the window in which the clean core stays neutral, as judged by the clean array's bands and by opening a bond to trap two carriers.", "r²SCAN": {"crystal's_gap": 2.61, "in_the_perfect_crystal": {"+3/+1": 0.74, "+1/0": 2.42, "0/−1": 2.6}, "window": [0.44, 2.44], "at_the_core": {"+1/−1": 1.97}, "binding_eV_with_the_Fermi_level_at_the_window's_ends": [1.23, 2.74]}, "HSE06": {"crystal's_gap": 3.14, "in_the_perfect_crystal": {"+3/+1": 1.12, "+1/0": 2.88, "0/−1": 3.02}, "window": [0.72, 2.96], "at_the_core": {"+1/−1": 2.38}, "binding_eV_with_the_Fermi_level_at_the_window's_ends": [1.02, 2.89]}}, "by_place": {"about": "r²SCAN's binding at each unlike place that it relaxed, with the charge +1 there and in the perfect crystal. The crystal has hexagonal and cubic sites, and the reference is the lower, so a place of the other sort includes their difference.", "columns": ["x from the core's middle (Å)", "y", "the clean site's volume (% over the crystal's)", "nearest atoms", "binding (eV)"], "rows": [[2.1, -1.0, -0.2, "2 Si at 1.77–1.79 Å", 1.82], [-1.9, -1.0, -2.2, "2 Si at 1.75–1.79 Å", 1.71], [-1.5, -0.8, 4.9, "2 Si at 1.76–1.81 Å", 1.52], [1.7, -0.8, 6.8, "2 Si at 1.76–1.80 Å", 1.48], [-0.6, -2.2, 7.5, "1 Si at 1.63 Å", 1.23], [-0.8, -3.4, 7.5, "1 Si at 1.73 Å", 0.73], [0.5, 5.1, -3.8, "2 Si at 1.74–1.78 Å", 0.16], [-7.0, -11.0, -0.5, "2 Si at 1.79 Å", 0.1, "between the dislocations"]]}, "structures_in_r²SCAN": {"about": "Of the main states. Atoms are given in Å from the guest, with z along the line, and at the core y normal to (0001). The crystal's nearest neighbours are 1.89 Å apart. A Löwdin charge depends on its basis, and suits only a comparison of the two places.", "clean_core": {"period_ang": 6.16, "in_6.16_ang_of_line": {"rings_of_3_4_5_or_7_atoms": {"5": 3}, "atoms_without_their_four_usual_neighbours": {"Si bonded to 3 C and 1 Si": 2}}, "shortest_and_longest_bonds_ang": {"Si–C": [1.83, 1.99], "Si–Si": [2.36, 2.36]}, "least_and_greatest_bond_angle_deg": [91, 124]}, "at_the_core": {"ang_from_the_core's_middle": 2.3, "side": "away from the extra half-plane (stretched)", "clean_site's_Voronoi_volume_percent_over_the_crystal's": -0.2, "clean_site's_neighbours": {"Si": 4}, "electron's_potential_energy_at_the_clean_site_over_the_far_atoms'_eV": 0.04, "nearest_atoms": "2 Si at 1.77–1.79 Å", "ang_off_its_site": 0.9, "host_atoms_that_moved_over_0.3_bonds": 0, "Lowdin_charge_e": -0.41, "moment_added_to_the_cell_muB": 0.0, "charge_correction_eV": 0.07, "atoms": ["F 0.00 0.00 0.00", "Si -0.63 -1.65 0.12", "Si 0.56 1.20 -1.20", "C 0.29 -2.07 -1.40", "Si -1.90 1.48 0.74", "C 2.24 0.54 -1.13", "Si 0.21 1.36 2.18", "C 0.21 -1.94 1.75", "C -0.50 0.56 -2.58", "Si 2.09 -1.38 -1.26", "C 2.01 0.60 1.97", "Si -2.01 1.39 -1.78", "Si 2.02 -1.31 1.84", "C -2.47 -1.88 -0.08", "C 0.51 3.04 -0.82", "Si -0.66 -1.33 -2.88", "Si 3.04 1.20 0.49"]}, "in_the_perfect_crystal": {"nearest_atoms": "2 Si at 1.79 Å", "ang_off_its_site": 0.87, "host_atoms_that_moved_over_0.3_bonds": 0, "Lowdin_charge_e": -0.42, "moment_added_to_the_cell_muB": 0.0, "charge_correction_eV": 0.08, "atoms": ["F 0.00 0.00 0.00", "Si 0.31 -1.68 0.52", "Si -0.67 1.17 -1.17", "Si -0.40 1.26 2.19", "Si 2.12 1.26 0.76", "C -1.47 -2.06 0.57", "C 1.24 -2.06 -1.00", "C 0.34 0.51 -2.54", "C -2.37 0.51 -0.99", "Si -2.35 -1.39 -0.98", "Si 0.34 -1.39 -2.52", "C -2.21 0.54 2.08", "C 2.92 0.54 -0.87", "C 1.22 -1.96 2.10", "C -0.53 3.01 -0.93"]}}, "run_times": ["r²SCAN relaxation of the host alone in the dipole's cell, with a search for lower electronic states, in our DFT code (896 atoms): 552 s on 32 vCPUs (AMD EPYC).", "a search of a defect's sites and shapes, with the learned potential PET-MAD, 2 runs (896 atoms): 306 to 417 s each on 16 vCPUs (Intel Xeon).", "r²SCAN relaxation of the defect in the dipole's cell, with a search for lower electronic states, in our DFT code, 15 runs (896 atoms): 557 to 3,797 s each on 32 vCPUs (AMD EPYC, Intel Xeon).", "relaxations with a learned potential, and not DFT, 11 runs (896 atoms): 9 to 25 s each on one shared H100.", "r²SCAN relaxation of the defect in the dipole's cell, with a search for lower electronic states, in our DFT code, 9 runs (896 atoms): 35 to 102 s each on one H100.", "r²SCAN relaxation of the host after the guest has left, in the dipole's cell, with a search for lower electronic states, in our DFT code, 6 runs (896 atoms): 36 to 41 s each on one H100.", "HSE06 single point of the defect in the dipole's cell, with a search for lower electronic states, in our DFT code, 3 runs (896 atoms): 61 to 63 s each on one H100.", "HSE06 single point of the host alone in the dipole's cell, with a search for lower electronic states, in our DFT code (896 atoms): 57 s on one H200.", "r²SCAN relaxation of carriers that the clean core traps, in the dipole's cell, with a search for lower electronic states, in our DFT code, 2 runs (896 atoms): 548 to 551 s each on 32 vCPUs (AMD EPYC).", "HSE06 single point of carriers that the clean core traps, in the dipole's cell, with a search for lower electronic states, in our DFT code (896 atoms): 56 s on one H200.", "dielectric-dependent r²SCAN hybrid single point of the defect in the dipole's cell, with a search for lower electronic states, in our DFT code (896 atoms): 87 s on one H100.", "dielectric-dependent r²SCAN hybrid single point of the host alone in the dipole's cell, with a search for lower electronic states, in our DFT code (896 atoms): 78 s on one H200.", "r²SCAN relaxation of the host alone in the perfect supercell, with a search for lower electronic states, in our DFT code (896 atoms): 455 s on 32 vCPUs (AMD EPYC).", "r²SCAN relaxation of the defect in the perfect supercell, with a search for lower electronic states, in our DFT code, 12 runs (896 atoms): 639 to 5,727 s each on 32 vCPUs (AMD EPYC, Intel Xeon).", "r²SCAN relaxation of the defect in the perfect supercell, with a search for lower electronic states, in our DFT code, 6 runs (896 atoms): 36 to 70 s each on one H100.", "HSE06 single point of the defect in the perfect supercell, with a search for lower electronic states, in our DFT code, 4 runs (896 atoms): 61 to 63 s each on one H100.", "HSE06 single point of the host alone in the perfect supercell, with a search for lower electronic states, in our DFT code (896 atoms): 61 s on one H200.", "dielectric-dependent r²SCAN hybrid single point of the defect in the perfect supercell, with a search for lower electronic states, in our DFT code (896 atoms): 89 s on one H100.", "dielectric-dependent r²SCAN hybrid single point of the host alone in the perfect supercell, with a search for lower electronic states, in our DFT code (896 atoms): 88 s on one H100."]}